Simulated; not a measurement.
{"formula": "Li2Te", "space_group": "Fm-3m", "property": "relaxed structure and ground state", "method": {"name": "PBE+D3", "program": "dft", "in_general": "The crystal is relaxed with density functional theory in a plane-wave PAW code, using PBE+D3, with spin. That is PBE, a GGA functional, with the D3(BJ) correction for dispersion forces. DFT starts from a learned potential's guess (PET-MAD or PET-OMat) where that lies near the starting structure, and from the starting structure too where the guess goes far. A few collinear magnetic orders are tried wherever a moment survives, and the relaxation keeps the starting symmetry unless such an order lowers it. All this is at 0 K, for perfectly ordered crystals, without zero-point energy, spin–orbit coupling or a Hubbard U.", "caveats": ["Spin–orbit coupling, which is left out, may narrow this gap. In our tests on 257 tellurides, pooled over methods from PBE and r²SCAN to hybrids and G₀W₀, it took 0.2 eV off the gap in the median, and up to 0.6."]}, "structure": {"cell": {"a": 6.349}, "sites": [["Li", "8c", 0.25, 0.25, 0.25], ["Te", "4a", 0, 0, 0]], "relaxed_in": "PBE+D3", "starting_structure": "a measured one from the Crystallography Open Database", "before_relaxation": {"space_group": "Fm-3m", "cell": {"a": 6.504}, "sites": [["Li", "8c", 0.25, 0.25, 0.25], ["Te", "4a", 0, 0, 0]]}}, "values": {"volume_Å3_per_atom": 21.33, "density_g_per_cm3": 3.67, "formation_energy_eV_per_atom": -1.055, "band_gap_eV": 2.4, "least_direct_gap_eV": 3.46, "magnetic_order": "none"}, "measured": ["Measured at an unlisted temperature: a = 6.504 Å (Zintl et al., Zeitschrift für Elektrochemie und angewandte physikalische Chemie 40, 588, 1934; COD 1010875). Cells that old were often given in kX units, and so may be 0.2% too short. The relaxed volume is 7.0% smaller."], "notes_on_the_results": {"notes": ["Relaxed Li₂Te: space group Fm-3m, 3 atoms in the primitive cell, 21.33 Å³ per atom, 3.67 g/cm³", "Neighbours: Li has 4 Te at 2.75 Å [LiTe₄ tetrahedron]. Te has 8 Li at 2.75 Å [TeLi₈ cube]. The shortest Li–Li distance is 3.17 Å.", "Formation energy: −1.055 eV per atom, from bcc Li (space group Im-3m) and trigonal Te (space group P3_121).", "Magnetism: no moments survive from a start with parallel spins.", "Band gap (PBE+D3): 2.40 eV, indirect, from Γ to X. The least direct gap is 3.46 eV, at Γ. Spin–orbit coupling, which is left out, may narrow this gap. In our tests on 257 tellurides, pooled over methods from PBE and r²SCAN to hybrids and G₀W₀, it took 0.2 eV off the gap in the median, and up to 0.6."]}, "run_times": {"this_calculation": ["PBE+D3 single point, 2 runs (3 atoms): 4 s (5×5×5 k-mesh, spin-polarised) and 5 s (9×9×9 k-mesh) on 4 vCPUs.", "PBE+D3 relaxation (3 atoms, 5×5×5 k-mesh, 5 steps): 5 s on 4 vCPUs (AMD EPYC).", "PBE+D3 single point with band energies, 3 runs (3 atoms, 5×5×5 k-mesh): from 3 s (bands at 48 k-points) to 3 s (bands at 6 k-points) on 4 vCPUs (AMD EPYC), summing to 9 s.", "s-dftd3, D3 dispersion energies at several volumes (3 atoms): 1 s on 4 vCPUs (AMD EPYC).", "Together these used 96 vCPU-seconds."]}}